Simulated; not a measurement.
{"formula": "C6H5AlO6P2", "space_group": "P2_1/c", "property": "refractive index and optical absorption", "method": {"name": "r²SCAN+rVV10 by independent particles, moved to HSE06's gap, without excitons, local fields, phonons or spin–orbit coupling", "program": "dft", "known_error": "In our tests on 54 crystals with direct gaps over 1.2 eV, it missed the refractive index measured below the gap by 3% on average, while Abbe numbers were about a quarter too high, and absorption near the edge was often only half the measured."}, "notes": ["Local fields, which are strong in a molecule or a molecular ion, would lower the index most along its bonds, and can halve the birefringence, though they hardly changed a carbonate's.", "The remaining notes are on the crystal's structure and ground state.", "The gap in r²SCAN+rVV10 is typically 20 to 30% too narrow, by our tests."], "structure": {"cell": {"a": 9.838, "b": 8.684, "c": 9.923, "beta": 105.18}, "sites": [["Al", "4e", 0.0183, 0.0926, 0.3222], ["H", "4e", 0.1726, 0.7171, 0.5818], ["H", "4e", 0.295, 0.1112, 0.9843], ["H", "4e", 0.3737, 0.5062, 0.2532], ["H", "4e", 0.3769, 0.0089, 0.2564], ["H", "4e", 0.4568, 0.6167, 0.5275], ["C", "4e", 0.3206, 0.1951, 0.6247], ["C", "4e", 0.3674, 0.1968, 0.0428], ["C", "4e", 0.4123, 0.0814, 0.6948], ["C", "4e", 0.3999, 0.6912, 0.8885], ["C", "4e", 0.4482, 0.5795, 0.8112], ["C", "4e", 0.4936, 0.6992, 0.4635], ["P", "4e", 0.1399, 0.2016, 0.6283], ["P", "4e", 0.2181, 0.7007, 0.8873], ["O", "4e", 0.0516, 0.2069, 0.4769], ["O", "4e", 0.1095, 0.0605, 0.7072], ["O", "4e", 0.1151, 0.1496, 0.2009], ["O", "4e", 0.1365, 0.7282, 0.2494], ["O", "4e", 0.1636, 0.5434, 0.9115], ["O", "4e", 0.2176, 0.684, 0.5092]], "relaxed_in": "r²SCAN+rVV10", "starting_structure": "a measured one from the Crystallography Open Database"}, "values": {"refractive_index_at_long_wavelengths": 1.74, "electronic_permittivity": 3.02, "refractive_index_at_589_nm": 1.77, "refractive_index_at_589_nm_by_polarisation": {"perpendicular to the ab plane": 1.68, "along b": 1.75, "along a": 1.89}, "birefringence_at_long_wavelengths": 0.174, "birefringence_at_589_nm": 0.201, "abbe_number": 28, "onset_of_direct_absorption_at_1_per_μm_eV": 4.99, "onset_above_band_gap_eV": 0.01, "onset_of_direct_absorption_at_10_per_μm_eV": 5.07, "direct_absorption_at_589_nm_per_μm": 0, "efficiency_of_an_ideal_solar_cell_0.5_μm_thick_by_direct_absorption_percent": 0.0}, "ground_state": {"method": "r²SCAN+rVV10", "program": "dft", "energy_above_hull_meV_per_atom": 106, "magnetic_order": "none"}, "notes_on_the_results": {"notes": ["Every transition is moved up by 0.74 eV, which makes the least direct gap 4.98 eV, as in HSE06. That is also its band gap.", "The transition across r²SCAN+rVV10's least direct gap, at Γ, is forbidden or nearly so: its Kane energy 2|p|²/m is under 0.01 eV. The first transition at that point whose mean Kane energy is 1 eV or more lies 0.16 eV higher. But absorption is strong just above that gap, so the transition across the least direct gap doesn't describe the edge.", "The polarisations' onsets lie close together: their spread, from where one reaches 1 per μm to where all do, is 0.05 eV.", "Up to 12 eV, the mean ε₂, smoothed by 0.1 eV, has peaks of 5.2 at 5.4 eV and 3.9 at 6.0 eV.", "The onsets share the error of HSE06's gap. In our tests on crystals other than halides to which it gave 4 to 6 eV, HSE06 missed 14 measured band gaps by 0.4 eV on average, nearly always too narrow, and 28 edges of absorption by as much, either way."]}, "run_times": {"this_property": ["HSE06 single point with band energies (80 atoms, 8 k-points, bands at 4 k-points): 42 s on 32 vCPUs (AMD EPYC).", "r²SCAN+rVV10 single point with independent-particle optics (80 atoms, 24 k-points, 12-point k-mesh for the optics, 352 bands, k·p interpolation between the k-points): 54 s on 16 vCPUs (AMD EPYC).", "r²SCAN+rVV10 single point with independent-particle optics (80 atoms, 24 k-points, 1 k-point for the optics, 122 empty bands): 56 s on 16 vCPUs (Intel Xeon).", "Together these used 52 vCPU-minutes."]}}